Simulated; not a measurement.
{"formula": "Ag3SeS", "space_group": "C2/m", "property": "plasma frequency and Fermi velocity", "method": {"name": "r²SCAN", "program": "The DFT code and BoltzTraP2 26.3.1", "known_error": "In our tests on 28 metals, its plasma frequencies missed the measured ones by 13% in the median and were mostly too high, most of all in the magnets Fe and FeSn, at 1.7 and 2.6 times the measured."}, "notes": ["BoltzTraP2 interpolated the bands from 264 irreducible k-points. The sums over the Fermi surface are at 300 K, without spin–orbit coupling. The plasma frequency is Drude's, unscreened. All electrons are taken to have one mean free path λ, which isn't calculated. Correlations that make electrons heavier are left out."], "structure": {"cell": {"a": 16.291, "b": 3.611, "c": 7.412, "beta": 93.54}, "sites": [["Ag", "4i", 0.0407, 0, 0.2433], ["Ag", "4i", 0.1413, 0, 0.583], ["Ag", "4i", 0.3532, 0, 0.9553], ["Se", "4i", 0.204, 0, 0.2702], ["S", "4i", 0.4321, 0, 0.2432]], "relaxed_in": "r²SCAN", "starting_structure": "a calculated one from the Alexandria database"}, "values": {"plasma_frequency_eV": 2.61, "rms_fermi_velocity_1e5_m_per_s": 4.14, "resistivity_times_mean_free_path_1e-16_ohm_m2": 31.9, "lowest_plasma_frequency_eV": 1.07, "highest_plasma_frequency_eV": 4.04, "resistivity_times_mean_free_path_along_best_axis_1e-16_ohm_m2": 13.9, "resistivity_times_mean_free_path_along_worst_axis_1e-16_ohm_m2": 162}, "ground_state": {"method": "r²SCAN", "program": "dft", "energy_above_hull_meV_per_atom": 90, "magnetic_order": "none"}, "notes_on_the_results": {"notes": ["The plasma frequency is 4.04 eV along b, 1.71 normal to the ab plane and 1.07 along a, with a root mean square of 2.61. On their own k-mesh, these sums have 0.33 states per eV and atom at the Fermi level.", "The resistivity times λ is 13.9 × 10⁻¹⁶ Ω m² along b, 61.9 normal to the ab plane and 162 along a, with a harmonic mean of 31.9."]}, "run_times": {"this_property": ["r²SCAN single point with band energies, 3 runs (10 atoms, 240 k-points): from 14 s (bands at 104 k-points) to 23 s (bands at 264 k-points) on 16 vCPUs (Intel Xeon), summing to 51 s.", "BoltzTraP2, band interpolation and Boltzmann transport, 2 runs (10 atoms, 5 bands): 2 s (104 irreducible k-points) and 3 s (264 irreducible k-points) on 4 vCPUs (AMD EPYC).", "Together these used 14 vCPU-minutes."]}}